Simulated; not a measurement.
{"formula": "Zr2RhIn", "space_group": "P4/mmm", "property": "electric field gradients and quadrupole couplings", "method": {"name": "r²SCAN", "program": "dft", "known_error": "In our tests on 74 crystals, none a known magnet or with a U, 83 quadrupole couplings lay typically 10% from the measured ones, but small ones can be far off, and in four salts with nearly degenerate d orbitals Fe's Mössbauer splittings were mostly 1.6 to 3 times too large."}, "notes": ["The gradients are for atoms at rest. Vzz is the tensor's principal value of largest size. A coupling is the size of eQVzz/h, for the isotope's tabulated quadrupole moment Q (Stone, IAEA, INDC(NDS)-0833, 2021).", "Spin–orbit coupling is left out, which can move the gradients at and beside In. In our tests it moved some heavy elements' by next to nothing, and Bi's in Bi₂Se₃ by over half.", "The gradients are those of the magnetic state, whose order, uneven filling of the orbitals or slight distortion can give a site a gradient or an asymmetry that the structure's symmetry forbids. Where it makes a site's atoms differ, the largest is given. An NQR line leaves out the hyperfine field of that order, which would split it."], "caution": "Some of these results are doubtful; see the notes after them.", "structure": {"cell": {"a": 3.089, "c": 8.309}, "sites": [["Zr", "2g", 0, 0, 0.2179], ["Rh", "1c", 0.5, 0.5, 0], ["In", "1d", 0.5, 0.5, 0.5]], "relaxed_in": "r²SCAN", "starting_structure": "a calculated one from the Alexandria database"}, "values": {"sites": {"Zr": {"Vzz_1e21_V_per_m2": -1.05, "asymmetry": 0.0, "isotope": "91Zr", "quadrupole_coupling_size_MHz": 4.47, "highest_NQR_line_MHz": 1.34}, "Rh": {"Vzz_1e21_V_per_m2": -2.09, "asymmetry": 0.0}, "In": {"Vzz_1e21_V_per_m2": -13.4, "asymmetry": 0.0, "Vzz_axis": "along c", "isotope": "115In", "quadrupole_coupling_size_MHz": 250, "highest_NQR_line_MHz": 41.6}}}, "ground_state": {"method": "r²SCAN", "program": "dft", "energy_above_hull_meV_per_atom": 96, "magnetic_order": "antiferromagnetic"}, "notes_on_the_results": {"notes": ["By Löwdin's projections, In's p orbital along the axis of Vzz holds 0.98 electrons, and the two across it 0.74 each on average. These counts move charge from anions to cations, so they compare only between sites with like neighbours, and to about 0.03 electron. In our tests such counts followed large changes of a gradient, but not always those of about 10%.", "At Zr and Rh, a coarser mesh of k-points may change the gradient by up to a quarter, or by 0.04 × 10²¹ V/m² where it is small.", "The remaining notes are on the crystal's structure and ground state.", "DFT often gives a metal weak moments that the real one lacks, so this one's may not be real."]}, "run_times": {"this_property": ["r²SCAN single point with electric field gradients, 2 runs (8 atoms, spin-polarised): 66 s (1,156 k-points) and 2.4 min (2,646 k-points) on 16 vCPUs (Intel Xeon).", "r²SCAN single point (8 atoms, 1,350 k-points, spin-polarised): 71 s on 16 vCPUs (Intel Xeon).", "Together these used 75 vCPU-minutes."]}}